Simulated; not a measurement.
{"step": "Co(CO)(NO)* → Co(CO)* + NO*", "face": "CoSi(100)", "about": "Part of a network of reactions for the thermal atomic layer deposition of CoSi on itself. The slab was cut from the crystal at rev-vdW-DF2's lattice (a = 4.419 Å), and is 7.5 Å thick, with its lowest 50% of atoms held and Co and Si outermost. In rev-vdW-DF2 it had the lowest surface energy, by only 1 to 3%, of 29 endings of 6 low-index faces that aren't polar, each in its smallest cell, at chemical potentials midway between those of the film's equilibria with its two neighbouring solids. In rev-vdW-DF2's tests of this slab with Cl, CO and an adatom, a finer k-mesh than the energies' moved an energy of adsorption by up to 0.008 eV (0.5%), a wider cell (where the site was the same) by 0.005 eV (0.3%), and more held layers by 0.01 eV (0.7%), where the percentages are of those energies' mean size. The clean slab has no moment in rev-vdW-DF2, but r²SCAN+rVV10 has a magnetic state that is 20 meV an atom lower, which isn't used.", "method": "Plane-wave PAW DFT in our DFT code. rev-vdW-DF2 made the structures and vibrations, from starts that learned potentials proposed, and r²SCAN+rVV10, optB88-vdW and RPBE are single points on those structures. optB88-vdW is close kin to rev-vdW-DF2, so their agreement shows little, and RPBE has no dispersion, so it binds large fragments too weakly. A star marks what is adsorbed. Each fragment is alone in its cell on a clean face, where a film that grows is crowded and rough. Energies are electronic, with no zero-point energy unless they say so. The slab is Co48Si48, with its lowest 48 atoms held, in a cell of 1.17 nm² by 25 Å, with a dipole correction. Its k-mesh is 2×2 shifted for structures and 3×3 for energies, which are extrapolated from a Gaussian smearing of 0.2 eV. Each energy had a search for lower electronic states. rev-vdW-DF2's also tested for a magnet, and the other methods have spin only where it found one. Wavenumbers are with the slab held still, so by the reduced mass the stretch of a bond to one of its atoms is too low, by up to about half where that atom is much the lighter. Reactants and products are each at their lowest found, and apart, from runs that aren't among those timed here. Atoms count as bonded within 1.22 times the sum of their covalent radii plus 0.1 Å, and hollows of different stacking aren't told apart.", "search": "The learned potential PET-MAD began 18 scans and 40 guesses with the bonds half made, and refined the lowest, which it also tried at 24 other places. Another learned potential climbed from 32 copies of the lowest tops. DFT tried 3 of the lowest paths, and a lower one may exist. Moves between sites and conformers are taken to be faster than the step. One calculator jumped between all these structures, which is the likely cause of any warning on its trajectory's energy.", "known_errors": ["Against 15 barriers of small molecules on Ru, Rh, Ir and NiAl, derived from measurements (three are those of functionals that match molecular beams, one of them RPBE), the mean absolute error was 0.41 eV (46% of the mean size) in rev-vdW-DF2, 0.50 (55%) in r²SCAN+rVV10, 0.35 (39%) in optB88-vdW and 0.16 (18%) in RPBE. On average rev-vdW-DF2 put the 7 from the gas 0.56 eV (77%) too low, the 5 splittings on the surface 0.29 eV (31%) too low and the 3 recombinations 0.28 eV (22%) too high. In rev-vdW-DF2, 29 differences between them of over 0.2 eV (0.87 on average) were 58% off, and 86% had the right sign. So rev-vdW-DF2 missed our pass mark (0.2 eV and 25%, with differences under 50% off and 85% right in sign). RPBE met it. Trends between faces are barely tested. No measured case had a halogen, a precursor or a large ligand, or was on Mo or a silicide.", "In all 26 whole reactions that were checked against tabulated enthalpies (of metal halides, carbonyls and RuO₄), all four methods put the way from the gaseous precursor to the film too far uphill, by a mean 1.6 to 1.9 eV a molecule (47% to 57% of the mean size). Their spread doesn't show this error, and how it's shared among the steps is unknown.", "A random 162 steps were searched again on PET-MAD alone, about three times as hard and from another seed. In rev-vdW-DF2 its top was over 0.1 eV lower (about 14% of a typical barrier) in 24, and that much higher in 11. Only 10 of the lower ones were converged saddles that lead to the products, and those were at most 0.5 eV lower.", "As a test of the program alone, VASP made r²SCAN+rVV10 single points on the same structures for 1099 steps of smaller fragments without spin. Its barriers differed from our DFT code's by a mean 0.004 eV (0.6% of their mean size), and by at most 0.03."], "outcome": "The top is a saddle that was converged on DFT's forces, with a negative curvature along its mode. DFT relaxations from its two sides gave the structures before and after it. Those could stop at 0.05 eV/Å, so either may be a shelf and no true minimum.", "top_above_the_reactants_eV": {"rev-vdW-DF2": 0.75, "r²SCAN+rVV10": 0.8, "optB88-vdW": 0.75, "RPBE": 0.76, "range": "0.05 eV, 7% of their mean size (0.05 eV without RPBE)"}, "reaction_energy_eV": {"rev-vdW-DF2": 0.58, "r²SCAN+rVV10": 0.64, "optB88-vdW": 0.62, "RPBE": 0.47, "range": "0.17 eV, 29% of their mean size (0.06 eV without RPBE)", "signs": "agree"}, "rates": {"about": "By transition-state theory, at kT/h over the highest in free energy of the top and the two sides, with no tunnelling, diffusion or count of equivalent paths. Where two fragments meet, a constant is per site, and is to be multiplied by both coverages. The adsorbate's atoms vibrate harmonically on a rigid slab, with imaginary modes and those under 50 cm⁻¹ raised to that, which understates the entropy of what is loosely bound.", "°C": [200, 300, 400], "forward": {"rev-vdW-DF2_zero_point_change_to_the_top_eV": -0.03, "rev-vdW-DF2_prefactor_over_the_top_at_300_°C_per_s": "4.9e+12", "log10_rate_constant_per_s": {"rev-vdW-DF2": [4.9, 6.3, 7.3], "r²SCAN+rVV10": [4.5, 5.9, 7.0], "optB88-vdW": [5.0, 6.3, 7.3], "RPBE": [4.9, 6.3, 7.3], "range": [0.5, 0.4, 0.3], "range_without_RPBE": [0.5, 0.4, 0.3]}}, "backward": {"rev-vdW-DF2_zero_point_change_to_the_top_eV": 0.0, "rev-vdW-DF2_prefactor_over_the_top_at_300_°C_per_s": "1.2e+12", "log10_rate_constant_per_s": {"rev-vdW-DF2": [10.2, 10.5, 10.7], "r²SCAN+rVV10": [10.4, 10.7, 10.9], "optB88-vdW": [10.7, 10.9, 11.1], "RPBE": [9.0, 9.5, 9.9], "range": [1.7, 1.4, 1.2], "range_without_RPBE": [0.5, 0.4, 0.4]}}}, "in_rev-vdW-DF2": {"apart": {"Co(CO)(NO)*": "Co to 2 Co and 2 Si; N to 1 Co", "Co(CO)*": "Co to 3 Co and 2 Si; C to 1 Co", "NO*": "N to 1 Co"}, "along_the_path": {"before": {"eV_against_the_top_on_the_structures_mesh": -0.04, "parting_Co1–O5_Å": 2.07, "bonded": "Co to 2 Co and 2 Si; N to 1 Co"}, "top": {"eV_against_the_top_on_the_structures_mesh": 0.0, "parting_Co1–O5_Å": 2.56, "bonded": "Co to 3 Co and 2 Si; N to 1 Co"}, "after": {"eV_against_the_top_on_the_structures_mesh": -0.17, "parting_Co1–O5_Å": 4.4, "bonded": "Co to 3 Co and 2 Si; N to 1 Co"}}, "at_the_top": {"bonds_to_the_slab_Å": {"Co1–Si(s)": [2.2, 2.22], "Co1–Co(s)": [2.5, 2.71, 2.72], "N4–Co(s)": [1.67]}, "own_bonds_Å": {"Co1–C2": 1.75, "C2–O3": 1.16, "N4–O5": 1.19}, "bader_charge_e": -0.67, "bader_charges_e": {"Co1": -0.0, "C2": 0.84, "O3": -1.11, "N4": 0.03, "O5": -0.43}, "work_function_eV": {"clean": 4.79, "with_it": 5.15}, "d_band_centre_of_the_bonded_atoms_when_clean_eV": -1.12, "largest_move_of_a_slab_atom_Å": 0.26, "wavenumbers_cm-1": "79i 31 56 101 126 180 208 360 389 406 410 498 525 1630 1958", "structure_Å": "Co1 0.00 0.00 1.16; C2 1.10 -0.06 2.52; O3 1.88 -0.08 3.38; N4 -3.06 0.72 1.68; O5 -2.13 0.63 2.42; Co(s) -1.37 0.14 -0.93; Si(s) 0.81 -0.80 -0.74; Si(s) 0.21 1.91 0.10; Co(s) -0.73 -2.33 -0.04; Co(s) 2.35 0.74 0.03; Co(s) -3.74 0.77 0.15"}}, "doubts": ["Some of these results are doubtful; see the notes after them."], "notes_on_the_results": {"doubts": ["Co(CO)* has a moment, but r²SCAN+rVV10 would make the whole slab a magnet. So that method ran without spin, and its energy includes rev-vdW-DF2's change with spin, of -0.05 eV."]}, "run_times": ["a search for a fragment's poses with the learned potential PET-MAD (101 atoms): 1,144 s on 16 vCPUs (AMD EPYC).", "a search for a step's saddles with the learned potential PET-MAD (101 atoms): 1,723 s on 16 vCPUs (AMD EPYC).", "rev-vdW-DF2 search for a saddle and its ends in our DFT code, with the learned potential PET-MAD choosing the steps (101 atoms): 1,009 s on 16 vCPUs (AMD EPYC).", "rev-vdW-DF2 relaxation of a slab in our DFT code (96 atoms): 26 s on 16 vCPUs (AMD EPYC).", "rev-vdW-DF2 single point on a slab in our DFT code, with a search for lower electronic states, 3 runs (96 to 101 atoms): 18 to 530 s each on 16 vCPUs (AMD EPYC).", "r²SCAN+rVV10 single point on a slab in our DFT code, with a search for lower electronic states, 2 runs (96 to 101 atoms): 173 to 231 s each on 16 vCPUs (AMD EPYC).", "optB88-vdW single point on a slab in our DFT code, with a search for lower electronic states, 2 runs (96 to 101 atoms): 42 to 86 s each on 16 vCPUs (AMD EPYC).", "RPBE single point on a slab in our DFT code, with a search for lower electronic states, 2 runs (96 to 101 atoms): 36 to 90 s each on 16 vCPUs (AMD EPYC).", "searches for saddles and their ends with a learned potential, and not DFT (101 atoms): 51 s on one shared H100.", "rev-vdW-DF2 force constants of an adsorbate by finite differences in our DFT code (101 atoms): 754 s on 16 vCPUs (AMD EPYC)."]}